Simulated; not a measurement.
{"formula": "ZnBeSe2", "space_group": "I-42d", "property": "point defect", "of": {"defect": "interstitial Se"}, "method": {"name": "HSE06 supercell at one k-point, with the atoms held where r²SCAN left them after a search in PBEsol, and corrected for its size", "program": "VASP 6.6.1, with our DFT code for the band gap and the permittivities, and pydefect 0.10.1 for the correction", "known_error": "This sort of defect wasn't checked systematically, but donors' levels deeper than 0.1 eV were 0.3 eV from measured ones on average, and anion vacancies' 0.5 eV."}, "notes": ["Charges from +2 to −2 were calculated, in a supercell of 48 atoms whose images lie 10.1 Å apart. There, at one mean-value k-point, away from Γ, VASP relaxed 17 defect structures with PBEsol, and then, with r²SCAN, the best at each charge that the defect held. A relaxation stops, often at its first step in the second functional, once it is predicted to gain under 4 meV more in the first or 8 meV in the second, and that gain is counted. One that runs out of steps may have up to 50 meV left. The size correction (after Kumagai and Oba) uses a static permittivity of 8.6 to 8.7 by axis.", "Each charge's spin was chosen at a k-point that splits degenerate levels, and in PBEsol unless another came close there, so a higher one may be the true one. Only its likeliest places were calculated, so a lower one may have been missed. Only the nearest neighbours are listed, so longer bonds may be left out.", "The remaining notes are on the crystal's structure and ground state.", "The gap in r²SCAN is typically 20 to 30% too narrow, by our tests."], "caution": "Some of these results are doubtful; see the notes after them.", "structure": {"cell": {"a": 5.434, "c": 10.711}, "sites": [["Zn", "4a", 0, 0, 0], ["Be", "4b", 0, 0, 0.5], ["Se", "8d", 0.2815, 0.25, 0.125]], "relaxed_in": "r²SCAN", "starting_structure": "a calculated one, made by putting other elements into a structure from the Materials Project or the Crystallography Open Database and relaxing it with the learned potential PET-OMat"}, "values": {"host_band_gap_eV": 3.61, "stable_charges": [2, 1, 0, -2], "transition_levels": [{"charges": "+2/+1", "above_valence_band_eV": 0.34, "below_conduction_band_eV": 3.27}, {"charges": "+1/0", "above_valence_band_eV": 0.51, "below_conduction_band_eV": 3.1}, {"charges": "0/-2", "above_valence_band_eV": 3.24, "below_conduction_band_eV": 0.37}]}, "ground_state": {"method": "r²SCAN", "program": "our DFT code", "energy_above_hull_meV_per_atom": 10, "magnetic_order": "none"}, "notes_on_the_results": {"notes": ["VASP then ran HSE06 on five of the defect's structures and on the perfect cell, with the atoms held. Those are the states that were stable in r²SCAN or might become so, and the hybrid hasn't tested any other charge. The valence-band top is the perfect cell's highest level, moved by r²SCAN's step from its k-point to the true top, and the gap of 3.6 eV is HSE06's by our DFT code.", "As the Fermi level rises through the gap, the defect's charge goes from +2 to +1, then 0, then −2. (+2/+1) lies 0.34 eV above the valence-band top and 3.27 eV below the conduction-band bottom. (+1/0) lies 0.51 eV above the valence-band top and 3.10 eV below the conduction-band bottom. (0/−2) lies 3.24 eV above the valence-band top and 0.37 eV below the conduction-band bottom. It takes more than one electron at once (negative U), and there the charge −1 lies 0.15 eV higher.", "Counting from the valence-band top, the study from r²SCAN's energies, in the same gap, has (+2/+1) at 0.26 eV; (+1/0) at 0.57 eV; (0/−2) at 3.20 eV.", "At a charge of −2, it has 2 Be at 2.17 Å and 2 Zn at 2.32 Å. At a charge of 0, it has 1 Be at 2.09 Å, 1 Se at 2.33 Å and 2 Zn at 2.57 to 2.74 Å, and one Se atom has moved 1.2 Å away from it. At a charge of +1, with one unpaired electron and 67% of the atoms' spin on two Se, it has 1 Be at 2.14 Å, 1 Se at 2.27 Å and 1 Zn at 2.63 Å, and one Se atom has moved 1.2 Å away from it. At a charge of +2, it has 1 Zn at 2.39 Å and 2 Se at 2.41 Å, and one Zn atom has moved 1.5 Å away from it.", "Not every starting structure settled in the search for a distortion that traps a hole at a charge of −2, so a lower state at a charge of −1 may have been missed.", "The charge +1 is stable by only 0.08 eV, which is within this method's error, so it may not be stable at all. HSE06 often makes so wide a gap too narrow, by a few tenths of an eV or, in the widest, by over 2 eV, so levels may lie further from one edge or both than is given, and one just inside the true gap may be missed."]}, "run_times": {"this_property": ["Our DFT code, r²SCAN single point (8 atoms, 75 k-points): 7 s on 4 vCPUs (AMD EPYC).", "Our DFT code, HSE06 single point with band energies (8 atoms, 32 k-points, bands at 1 k-point): 26 s on 16 vCPUs (AMD EPYC).", "Our DFT code, r²SCAN single point with band energies (8 atoms, 147 k-points, bands at 4 k-points): 8 s on 4 vCPUs (AMD EPYC).", "Our DFT code, r²SCAN DFPT Γ-point phonons, permittivity and Born charges with their ground state (8 atoms, 75 k-points, further k-points of its own for the field's response): 17 s on 16 vCPUs (AMD EPYC).", "pydefect, finite-size charge corrections, 27 runs: 2 to 4 s each on 4 vCPUs, summing to 68 s.", "Its runs, timed or not, include those on the perfect crystal, and the semilocal search for the defect's structures."]}}